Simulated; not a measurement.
{"formula": "Mn2Ni5Zn2", "space_group": "C2/m", "property": "magnetocrystalline anisotropy and orbital moments", "method": {"name": "r²SCAN with spin–orbit coupling, in the projected form, by second variation, summed by tetrahedra", "program": "dft", "known_error": "On 20 ferromagnetic metals in our tests, given their measured structures and orders, it had the measured easy direction for 16 and the anisotropy constant within a factor of two for 10, but another order can reverse its sign. r²SCAN has no unique form for spins that can tilt. On 60 random magnets with small cells, in the DFT code but with smearing, older PAW data and coarser k-meshes, the spin–orbit part in its multicollinear form, which we trust less, differed from the projected form's by a median of 21%, and had the other sign for 6. In the projected form, second variation came within 10% of self-consistent runs for 56 of the 58 of those that had both."}, "notes": ["These values belong to the calculated collinear order, which may well not be the real one, and another order would have others.", "The anisotropy is for 0 K, and includes the dipolar energy. We haven't tested the orbital moments against measurements.", "The remaining notes are on the crystal's structure and ground state.", "r²SCAN can give a metal moments that are too large, or that the real one lacks, and can choose the wrong order."], "caution": "Some of these results are doubtful; see the notes after them.", "structure": {"cell": {"a": 12.153, "b": 2.913, "c": 6.432, "beta": 111.24}, "sites": [["Mn", "4i", 0.4393, 0, 0.6589], ["Ni", "2a", 0, 0, 0], ["Ni", "4i", 0.1094, 0, 0.6761], ["Ni", "4i", 0.2248, 0, 0.3376], ["Zn", "4i", 0.3348, 0, 0.9906]], "relaxed_in": "r²SCAN", "starting_structure": "a calculated one from the Alexandria database"}, "values": {"anisotropy_constant_MJ_per_m3": 0.16, "anisotropy_energy_meV_per_magnetic_atom": 0.015, "easy_axis": "b", "hard_axis": "[201]", "direction_is_clear_of_the_k_point_error": true, "orbital_moments_μB": {"spins along b": {"Mn": 0.016, "Ni1": 0.035, "Ni2": 0.039, "Ni3": 0.035}, "spins along [0.06 0 1]": {"Mn": 0.017, "Ni1": 0.034, "Ni2": 0.044, "Ni3": 0.043}}}, "ground_state": {"method": "r²SCAN", "program": "dft", "energy_above_hull_meV_per_atom": 89, "magnetic_order": "antiferromagnetic"}, "notes_on_the_results": {"notes": ["In the calculated order, spins are opposed in all of the Ni3–Ni3 pairs at 2.44 Å and in none of the Mn–Ni3 pairs at 2.48 Å. An element's sites are numbered as they come in the structure. The real crystal's pattern can be another.", "Spin–orbit coupling is added to the collinear state by second variation. In r²SCAN the spin moments within atomic spheres are Mn ±3.61, Ni1 ±0.70, Ni2 ±0.70, Ni3 ±0.54 μB. The magnetic atoms are taken to be those of Mn, Ni1, Ni2 and Ni3.", "The easiest direction is b. Spins along [0.06 0 1] cost 0.0147 meV per magnetic atom more, and along [201], the hardest, 0.0866. The barrier between the first two is K = 0.156 MJ/m³, to within about 0.010 from the k-points and how they are summed.", "In meV per magnetic atom, the energy along [0.06 0 1] less that along b is made of +0.0025 from spin–orbit coupling in second variation with smearing, −0.0013 from removing the smearing and +0.0136 from the dipolar fields between the atoms (without a sample's shape). Half the change in each element's spin–orbit energy is Mn −0.0028, Ni +0.0064, Zn −0.0017. That splits what two elements cause together equally between them, and would add up to the first part if second order were exact. The shares leave out what removing the smearing adds, so they are at best a rough guide to which element causes the anisotropy.", "Orbital moments are means over a site's atoms, projected on orthogonalised (Löwdin) atomic orbitals, in second variation, and positive where parallel to the atom's spin.", "The elements' parts nearly cancel, so second variation may be far off a self-consistent result.", "The dipolar part is summed over the spin density of the run without spin–orbit coupling. It leaves out each atom's field on itself, taking an atom to be all the points that lie nearest to it. With touching spheres as the atoms, it would be +0.0133 meV per magnetic atom, in place of +0.0136.", "In its projected form, r²SCAN sees the spin density only along the direction that is being tested, so a tilt of the spins away from that direction has no exchange field.", "The finest k-mesh has 1,600 points. The directions' energies are summed on it by tetrahedra, which have no smearing but converge more slowly with the k-mesh. The density, the spin and orbital moments and the elements' shares have a Gaussian smearing of 0.1 eV. The PAW data and the cutoff, of 528 eV, are the defaults of the DFT code."]}, "run_times": {"this_property": ["r²SCAN single point (18 atoms, 200 k-points, spin-polarised): 51 s on 8 vCPUs (Intel Xeon).", "NumPy and SciPy, dipolar sum over the spin density: 10 s on 8 vCPUs (Intel Xeon).", "r²SCAN single point with force-theorem magnetic anisotropy, continued from the converged state (18 atoms, 200 k-points, 1,600-point k-mesh for the non-self-consistent bands, spin-polarised): 23 min on 8 vCPUs (Intel Xeon).", "Together these used 3.2 vCPU-hours."]}}